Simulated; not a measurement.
{"formula": "Pb3GeSe4", "space_group": "R3m", "property": "refractive index and optical absorption", "method": {"name": "r²SCAN with spin–orbit coupling, by independent particles, with the shift that would give HSE06's gap without the coupling, and without excitons, local fields or phonons", "program": "dft", "known_error": "In our tests it missed 15 measured gaps of compounds of Tl, Pb or Bi by 0.4 eV on average, mostly too low, and eight refractive indices were 4% too high."}, "notes": ["Each transition is smeared by 0.1 eV, which limits how well an onset is placed.", "The remaining notes are on the crystal's structure and ground state.", "The ground state's two gaps alone don't show whether spin–orbit coupling has inverted the bands.", "Without spin–orbit coupling, the gap in r²SCAN+rVV10 of a compound of Pb, Bi or Po can be far wider than the real one, as it is in PbTe and Bi₂Te₃.", "With spin–orbit coupling a gap in r²SCAN+rVV10 is usually too narrow, unless the bands are inverted, so it needn't be nearer the real one than the gap without."], "caution": "Some of these results are doubtful; see the notes after them.", "values": {"refractive_index_at_long_wavelengths": 4.41, "electronic_permittivity": 19.4, "refractive_index_at_589_nm": 4.72, "refractive_index_at_589_nm_by_polarisation": {"across c": 4.8, "along c": 4.56}, "birefringence_at_long_wavelengths": 0.34, "birefringence_at_589_nm": 0.242, "abbe_number": null, "onset_of_direct_absorption_at_1_per_μm_eV": 0.51, "onset_above_band_gap_eV": 0.09, "onset_of_direct_absorption_at_10_per_μm_eV": 1.28, "direct_absorption_at_589_nm_per_μm": 35, "efficiency_of_an_ideal_solar_cell_0.5_μm_thick_by_direct_absorption_percent": 10.4}, "structure": {"cell": {"a": 8.641, "c": 10.487}, "sites": [["Pb", "9b", 0.1667, 0.8333, 0], ["Ge", "3a", 0, 0, 0.6876], ["Se", "3a", 0, 0, 0.1621], ["Se", "9b", 0.1845, 0.8155, 0.4791]], "relaxed_in": "r²SCAN+rVV10", "starting_structure": "a calculated one from the Alexandria database"}, "ground_state": {"method": "r²SCAN+rVV10", "program": "dft", "energy_above_hull_meV_per_atom": 24, "magnetic_order": "none"}, "notes_on_the_results": {"notes": ["Every transition is moved up by 0.14 eV, which without the coupling would make the least direct gap 0.75 eV, as in HSE06. The coupling narrows r²SCAN's least direct gap by 0.33 eV, to 0.28 eV, which the shift makes 0.42 eV. It narrows r²SCAN's band gap by 0.33 eV, and the same change turns the 0.75 eV in HSE06 into 0.42 eV.", "Some polarisation reaches 1 per μm at 0.49 eV, and at 0.59 eV all of them do, a spread of 0.10 eV. By axis, it is first reached at 0.49 eV across c and 0.59 eV along c.", "Up to 7 eV, the mean ε₂, smoothed by 0.1 eV, has a peak of 27 at 3.0 eV.", "Light of 589 nm lies above the direct gap, so the index there is the real part of a complex one, which we haven't tested and which can change fast with the wavelength. The mean index rises by 0.0215 from 656 to 486 nm, for an Abbe number of 173.2, which doesn't count, since the crystal absorbs at or near those wavelengths.", "Sunlight (AM1.5G) offers 66.8 mA/cm² above the band gap of 0.42 eV, of which a film 500 nm thick on a mirror, with no reflection at its front, absorbs 64.9. With only the radiative loss of a perfect absorber with that gap, a film's efficiency would be 10.4%.", "Without the coupling, by the same functional and shift, absorption would reach 1 per μm at 1.26 eV, which is 0.51 eV above its band gap of 0.75 eV; at 589 nm the absorption would be 19 per μm and the index 4.82; a film's efficiency would be 17.4%.", "The coupling could be strong enough here to have inverted the bands, which this crystal's symmetry wouldn't show. If it has, this isn't an ordinary insulator's spectrum."]}, "run_times": {"this_property": ["r²SCAN single point, 2 runs (8 atoms): 11 s (54 k-points) and 18 s (196 k-points) on 4 vCPUs (Intel Xeon).", "r²SCAN single point with band energies, 2 runs (8 atoms, 108 k-points): 18 s (bands at 17 k-points) and 41 s (bands at 69 k-points) on 4 vCPUs (Intel Xeon).", "HSE06 single point with band energies (8 atoms, 80 k-points, bands at 2 k-points): 53 s on 16 vCPUs (Intel Xeon).", "r²SCAN+SOC single point with band energies (8 atoms, 80 k-points, with a search for the band edges over many further k-points): 26 s on 16 vCPUs (Intel Xeon).", "r²SCAN+SOC ground state and band symmetries (8 atoms, 4×4×4 k-mesh): 42 s on 16 vCPUs (Intel Xeon).", "r²SCAN+SOC single point with independent-particle optics (8 atoms, 6×6×6 k-mesh, 18×18×18 k-mesh for the optics, 202 bands): 14 min on 16 vCPUs (Intel Xeon).", "r²SCAN single point with independent-particle optics (8 atoms, 6×6×6 k-mesh, 18×18×18 k-mesh for the optics, 101 bands): 46 s on 16 vCPUs (AMD EPYC).", "r²SCAN single point with independent-particle optics (8 atoms, 128 k-points, 101 bands, k·p interpolation between the k-points): 1.7 min on 4 vCPUs (Intel Xeon).", "Together these used 4.6 vCPU-hours."]}}